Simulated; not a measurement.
{"formula": "LiLa4Cd3", "space_group": "I4/mmm", "property": "magnetic ground state among collinear orders", "method": {"name": "r²SCAN", "program": "dft", "known_error": "On metals with no moment on V to Ni or in an f shell in our tests, it told rightly whether a magnet has a net moment or is an antiferromagnet in 4 of 7, gave moments to 7 of 18 that have no magnetic order, and made weak magnets' moments several times too large. Its competing phases and elements may have used any of our builds. Put on one zero, their energies agreed within 0.13 meV per atom in nine of ten, but about one magnetic run in fifty ended in another state."}, "notes": ["The moments are spins alone, and a site's is that within a sphere whose radius is about 0.4 of its atom's shortest bond.", "The polarisation is averaged over about 0.1 eV."], "caution": "Some of these results are doubtful; see the notes after them.", "values": {"magnetic_order": "ferromagnetic", "kind_of_order_is_decided_in_this_method": false, "net_moment_μB_per_formula_unit": 1.47, "magnetisation_T": 0.071, "site_moments_μB": {"La": 0.17}, "spin_polarisation_at_fermi_level_percent": 24, "list_of_orders": [{"order": "parallel spins", "energy_meV_per_magnetic_atom": 0}, {"order": "parallel spins (0.2 μB on only half of the La)", "energy_meV_per_magnetic_atom": 1.6}, {"order": "no moments", "energy_meV_per_magnetic_atom": 8.7}]}, "structure": {"cell": {"a": 5.553, "c": 15.703}, "sites": [["Li", "2a", 0, 0, 0], ["La", "8g", 0, 0.5, 0.1265], ["Cd", "2b", 0, 0, 0.5], ["Cd", "4e", 0, 0, 0.2487]], "relaxed_in": "r²SCAN", "starting_structure": "a calculated one from the Alexandria database"}, "ground_state": {"method": "r²SCAN", "program": "dft", "energy_above_hull_meV_per_atom": 11}, "notes_on_the_results": {"notes": ["By their coarse meshes of k-points, the list's energies can be several meV off.", "The magnetic order is undecided, since the lowest states are too close to rank with confidence. One of them has a net moment of 0.6 μB per formula unit, and the values are for another. DFT often gives a metal weak moments that the real one lacks, so this one's may not be real.", "No state is clearly lower than this one, of those found from 14 collinear starts. The list's distances and energies, per La, are from rougher runs with fewer k-points, on the structure relaxed from parallel spins. With the full k-points, and relaxed only where that promised a gain, the best other state lies 8.4 meV per La higher. One rougher run, whose opposed spins are slight within the atomic spheres, ended 2.9 meV per La above parallel spins, and isn't counted among the other states. So parallel spins may lead by less or not at all."]}}